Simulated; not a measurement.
{"formula": "SrPbF6", "space_group": "Fm-3m", "property": "relaxed structure and formation energy", "method": {"name": "r²SCAN", "program": "dft", "known_error": "On oxides and halides in our tests, it missed measured formation enthalpies by 0.07 eV per atom and volumes by 1% on average. Its competing phases and elements may have used any of our builds. Put on one zero, their energies agreed within 0.13 meV per atom in nine of ten, but about one magnetic run in fifty ended in another state."}, "notes": ["A learned potential took the relaxation's first steps, and DFT finished it. No distortion of lower symmetry was looked for, except any that an order of spins or orbitals brings, so the crystal may be unstable against one.", "The values with spin–orbit coupling rest on a further run, with no atom moved. All the others leave it out. In our tests on four compounds of Pb, formation energies lay 0.12 eV per atom below measured enthalpies on average without the coupling, and 0.03 below with it.", "The hull is built from a list of measured and predicted phases of these elements, in the same method. Most of those were relaxed by a learned potential and then loosely by DFT, which in a few left the potential's cell as it was.", "Without spin–orbit coupling, which lowers free atoms of Tl, Pb, Bi and Po, the cohesive energy is too high.", "The formation energy is relative to fcc Sr (ferromagnetic in r²SCAN, unlike the real metal; the moments lower that metal by about 8 meV per Sr atom), fcc Pb and F₂ molecules.", "The gap of a halide in r²SCAN is typically 25 to 35% too narrow, by our tests."], "caution": "Some of these results are doubtful; see the notes after them.", "structure": {"cell": {"a": 8.951}, "sites": [["Sr", "4a", 0, 0, 0], ["Pb", "4b", 0.5, 0.5, 0.5], ["F", "24e", 0.2688, 0, 0]], "relaxed_in": "r²SCAN", "before_relaxation": {"source": "a calculated one from the Open Quantum Materials Database", "space_group": "Fm-3m", "cell": {"a": 8.766}, "sites": [["Sr", "4a", 0, 0, 0], ["Pb", "4b", 0.5, 0.5, 0.5], ["F", "24e", 0.2648, 0, 0]]}}, "values": {"formation_energy_eV_per_atom": -2.903, "energy_above_hull_meV_per_atom": 33, "cohesive_energy_eV_per_atom": 4.14, "band_gap_eV": 4.66, "gap_is_direct": true, "least_direct_gap_eV": 4.66, "density_g_per_cm3": 3.79, "volume_Å3_per_atom": 22.41, "magnetic_order": "none", "formation_energy_with_spin_orbit_eV_per_atom": -2.866, "band_gap_with_spin_orbit_eV": 4.68, "least_direct_gap_with_spin_orbit_eV": 4.68, "dimensions_of_bonding": 3, "is_polar": false, "nearest_neighbours_Å": {"Pb–F": 2.07, "Sr–F": 2.41}, "neighbours": {"Sr": "6 F at 2.41 Å [SrF₆ octahedron]", "Pb": "6 F at 2.07 Å [PbF₆ octahedron]", "F": "1 Pb at 2.07 Å and 1 Sr at 2.41 Å"}, "lowest_mixture_of_other_formulas": [{"formula": "Sr5Pb3F22", "space_group": "P2_12_12", "share_of_atoms": 0.75, "formation_energy_eV_per_atom": -3.215, "structure_is_by_analogy": true}, {"formula": "PbF4", "space_group": "I4_1/amd", "share_of_atoms": 0.25, "formation_energy_eV_per_atom": -2.059, "structure_is_from": "OQMD"}], "energy_above_that_mixture_meV_per_atom": 22}, "measured": ["Measured on SrPbF6 (P42/mmc): volume 15.20 Å³/atom (diffraction)."], "notes_on_the_results": {"notes": ["Through its 6 F, Sr shares corners with 6 Pb. Through its 6 F, Pb shares corners with 6 Sr.", "The crystal lies 33 meV per atom above another structure of this formula, one built by analogy with a form of SrHfF₆, in space group P2_1/c. That structure has a formation energy of −2.936 eV per atom and 16.6 Å³ per atom, and is listed with 32 atoms in its primitive cell. On its own mesh of k-points, that structure's gap is 4.0 eV in r²SCAN.", "The PbF₄ in the mixture lies 20 meV per atom below a measured form, which is in space group I4/mmm (COD 1528583).", "The relaxed crystal is itself among the listed phases, one built by analogy with a form of CaPbF₆.", "No moments survive from a start with parallel spins.", "The band gap is direct, at Γ."]}, "run_times": {"relaxation_and_ground_state": ["The learned potential PET-MAD, first guess at the structure, which DFT may not use (8 atoms): 9 s on 4 vCPUs (AMD EPYC).", "r²SCAN single point, 3 runs (8 atoms): from 4 s (4×4×4 k-mesh) to 6 s (4×4×4 k-mesh, spin-polarised) on 4 vCPUs (AMD EPYC), summing to 15 s.", "r²SCAN relaxation (8 atoms, 4×4×4 k-mesh, 4 steps): 6 s on 4 vCPUs (AMD EPYC).", "r²SCAN single point with band energies, 2 runs (8 atoms, 4×4×4 k-mesh): 4 s (bands at 2 k-points) and 6 s (bands at 32 k-points) on 4 vCPUs (AMD EPYC).", "r²SCAN+SOC single point with band energies (8 atoms, 4×4×4 k-mesh, bands at 7 k-points): 7 s on 4 vCPUs (AMD EPYC).", "Together these used 3.1 vCPU-minutes."]}}